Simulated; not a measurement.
{"formula": "MgZn3O4", "space_group": "Pmn2_1", "property": "point defect", "of": {"defect": "Li on Mg's site"}, "method": {"name": "r²SCAN supercell at one k-point, searched from several starting structures in PBEsol, relaxed in VASP, given its energies by single points in our DFT code, corrected for its size, and set against HSE06's band edges", "program": "VASP 6.6.1 for the supercells' structures, with our DFT code for their energies, our DFT code for the band edges and the permittivity, and pydefect 0.10.1 for the correction", "known_error": "Twenty-four acceptors' levels were 0.26 eV from measured ones on average, and mostly too deep, and localised holes were up to 0.8 eV too deep; formation energies were 0.5 eV off for Schottky and Frenkel pairs, nearly all in halides, and a like calculation of neutral oxygen vacancies was 0.8 eV off. All those tests but the oxygen vacancies' had VASP's energies for the supercells, and not our DFT code's. The cells weren't relaxed again in our DFT code, which would usually change the energies only slightly."}, "notes": ["Charges from +1 to −1 were calculated, in a supercell of 64 atoms whose images lie 10.0 Å apart. There, at one mean-value k-point, away from Γ, VASP relaxed eight defect structures with PBEsol, and then, with r²SCAN, the best at each charge that the defect held. A relaxation stops, often at its first step in the second functional, once it is predicted to gain under 4 meV more in the first or 8 meV in the second, and that gain is counted. One that runs out of steps may have up to 50 meV left. The size correction (after Kumagai and Oba) uses a static permittivity of 7.6 to 8.5 by axis.", "The remaining notes are on the crystal's structure and ground state.", "The gap of an oxide of Zn, Cd, In or tetravalent Sn in r²SCAN is often half the real one."], "caution": "Some of these results are doubtful; see the notes after them.", "structure": {"cell": {"a": 6.486, "b": 5.617, "c": 5.187}, "sites": [["Mg", "2a", 0, 0.1659, 0], ["Zn", "2a", 0, 0.8307, 0.4997], ["Zn", "4b", 0.2499, 0.3342, 0.5], ["O", "2a", 0, 0.1657, 0.6195], ["O", "2a", 0, 0.8339, 0.1175], ["O", "4b", 0.2487, 0.3326, 0.1178]], "relaxed_in": "r²SCAN", "starting_structure": "a calculated one from the Alexandria database"}, "values": {"host_band_gap_eV": 3.2, "stable_charges": [0, -1], "further_charges_may_be_stable": true, "transition_levels": [{"charges": "0/-1", "above_valence_band_eV": 0.83, "below_conduction_band_eV": 2.37, "kind": "hole localised at the defect"}], "formation_energy_with_fermi_level_at_valence_band_top_eV": {"+1": null, "0": 1.42, "-1": 2.25}, "formation_energy_with_fermi_level_in_mid_gap_eV": 0.65, "growth_for_these_energies": {"favours_the_defect": "most", "chemical_potentials_from_elements_at_0_K_eV": {"Li": -2.47, "Mg": -4.85}, "in_equilibrium_with": ["the phases into which the crystal would decompose, in its place", "O₂ gas at 1000 K and 1 bar", "solid ZnO from the Materials Project", "solid Li₁₀Zn₄O₉ from the Materials Project"]}, "unpaired_electrons": {"0": 1, "-1": 0}}, "ground_state": {"method": "r²SCAN", "program": "our DFT code", "energy_above_hull_meV_per_atom": 24, "magnetic_order": "none"}, "notes_on_the_results": {"notes": ["Aligned by the mean electrostatic potential, HSE06's valence-band top lies 0.92 eV below r²SCAN's, and its conduction-band bottom 0.34 eV above r²SCAN's, whose gap is 1.95 eV with the supercell's settings. Unless it is said below, a deep level stays put while those edges move, so its depth changes by that edge's shift.", "The formation energies and levels are from single points in our DFT code with r²SCAN, at the same k-point, on the structures that VASP relaxed: the perfect cell's and the defect's at charges of +1, 0 and −1, and also as the trapped hole distorts it. The elements' energies are our DFT code's too, as the chemical potentials are. The structures, the spins, the orbitals that decide which states count and the relaxation that follows a capture are VASP's. So are r²SCAN's own gap and band edges above.", "At the level (0/−1) the hole is localised on a single O (one with 1 Li and 3 Zn neighbours). Its energy is taken from the orbital that it empties, in the distorted cell with that orbital filled, since r²SCAN would spread it out, and moves with the valence-band top from r²SCAN to HSE06. In our tests holes that spread this far over their neighbours came out 0.2 to 0.3 eV too deep in a cell of the usual size. It isn't known whether the defect can turn positive, since no starting structure put a second hole into the first one's distortion.", "At a charge of −1, it has 4 O at 1.97 Å, where Mg had 4 O at 1.97 Å. At a charge of 0 the defect has the localised hole. 51% of its orbital is on one O. The O's 3 bonds to Zn, of 1.94 Å, lengthen by 0.03 Å, and its bond to Li, of 1.97 Å, lengthens by 0.42 Å. The O moves 0.21 Å relative to those neighbours.", "At a charge of +1 it or the atoms near it can rearrange, but the best such structure that was found didn't come out stable: it has 4 O at 1.85 to 1.92 Å, where Mg had 4 O at 1.97 Å, and lies 0.3 Å off the site, and 2 O atoms have moved 0.9 Å off their sites.", "These energies put the crystal 24 meV per atom above its competing phases of other formulas, which is within the functional's error, so it is taken as level with them, which narrows the chemical potentials' range or fixes them.", "The following capture's numbers are only for information, and aren't settled, since the carrier is loosely trapped, and in GaN such a one's emission came out 0.8 eV too low. At a charge of 0 the defect can capture an electron from the conduction-band bottom, which frees 2.37 eV. The atoms then move, by 1.6 amu^½ Å in mass-weighted distance, and give 0.63 eV to phonons, so the emission peaks at 1.73 eV. Of that relaxation, 0.26 eV is the correction for the cell's size, mostly for the ions' polarisation beyond it. The motion and its forces are only those within the cell. By the forces that set off that motion, the phonons' mean energy is 50 meV, and so the Huang–Rhys factor is 13. That makes the band 0.42 eV wide at half its height in the cold, and 0.48 eV at 300 K. The two states' parabolas cross 1.2 eV up, which is the classical barrier to capture without light. Any error in HSE06's gap passes into these energies.", "O₂ is taken as no richer than at 1000 K and 1 bar, and all else is at 0 K. With the Fermi level less than 0.95 eV below the conduction-band bottom its energy is below zero, so it would form until it had pushed the Fermi level back.", "Only the nearest neighbours are listed, so longer bonds may be left out. HSE06 often makes so wide a gap too narrow, by a few tenths of an eV or, in the widest, by over 2 eV, so levels may lie further from one edge or both than is given, and one just inside the true gap may be missed. The edges' error also passes into the formation energies of charged states, and of those with a shallow or localised carrier.", "With two or more holes, this defect may have a lower structure than the search found, since two O atoms can then bond, and not every pair was tried. So the values that this is likeliest to change aren't given, and the others are for the structures that were found."]}, "run_times": {"this_property": ["Our DFT code, r²SCAN single point, 6 runs: from 11 s (16 atoms, 48 k-points) to 55 s (64 atoms, 1 k-point, spin-polarised) on 4 vCPUs, summing to 3.0 min.", "Our DFT code, HSE06 single point with band energies (16 atoms, 54 k-points, bands at 1 k-point): 48 s on 16 vCPUs (AMD EPYC).", "Our DFT code, r²SCAN single point with band energies, 2 runs (16 atoms, 108 k-points): 14 s (bands at 4 k-points) and 33 s (bands at 14 k-points) on 4 vCPUs.", "Our DFT code, r²SCAN DFPT Γ-point phonons, permittivity and Born charges with their ground state (16 atoms, 96 k-points, further k-points of its own for the field's response): 77 s on 16 vCPUs (AMD EPYC).", "pydefect, finite-size charge corrections, 14 runs: 2 to 3 s each on 4 vCPUs (AMD EPYC), summing to 29 s.", "Its runs, timed or not, include those on the perfect crystal, and any on an element, but not those behind its hull of competing phases."]}}